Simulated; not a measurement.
{"formula": "CuIn3P2Te2", "space_group": "P-4m2", "property": "band gap", "method": {"name": "HSE06, without phonons or spin–orbit coupling, but for the values that name the coupling", "program": "dft", "known_error": "In our tests on 80 compounds of Cu or Ag, HSE06 missed the measured gap by 0.35 eV on average, and was usually too narrow."}, "notes": ["The change that spin–orbit coupling makes to the gap is from HSE06 made self-consistent with it.", "The remaining notes are on the crystal's structure and ground state.", "The ground state's two gaps alone don't show whether spin–orbit coupling has inverted the bands."], "structure": {"cell": {"a": 4.264, "c": 12.131}, "sites": [["Cu", "1a", 0, 0, 0], ["In", "1d", 0, 0, 0.5], ["In", "2f", 0.5, 0.5, 0.2638], ["P", "2g", 0, 0.5, 0.3816], ["Te", "2g", 0, 0.5, 0.8846]], "relaxed_in": "r²SCAN+rVV10", "starting_structure": "a calculated one, made by putting other elements into a structure from the Materials Project or the Crystallography Open Database and relaxing it with the learned potential PET-OMat"}, "values": {"band_gap_eV": 0.81, "gap_type": "direct", "valence_top_at": "Γ", "conduction_bottom_at": "Γ", "least_direct_gap_eV": 0.81, "band_gap_with_spin_orbit_eV": 0.64, "least_direct_gap_with_spin_orbit_eV": 0.64}, "ground_state": {"method": "r²SCAN+rVV10", "program": "dft", "energy_above_hull_meV_per_atom": 12, "band_gap_eV": 0.31, "band_gap_with_spin_orbit_eV": 0.19, "magnetic_order": "none"}, "run_times": {"this_property": ["HSE06 single point with band energies, 2 runs (8 atoms, bands at 3 k-points): 39 s (50 k-points) and 2.0 min (147 k-points) on 16 vCPUs (AMD EPYC).", "HSE06 single point, 2 runs (8 atoms): 39 s (50 k-points) and 47 s (147 k-points) on 16 vCPUs (AMD EPYC).", "HSE06+SOC single point (8 atoms, 50 k-points): 6.2 min on 16 vCPUs (AMD EPYC).", "HSE06+SOC single point with band energies (8 atoms, 50 k-points, bands at 3 k-points): 4.4 min on 16 vCPUs (AMD EPYC).", "Together these used 3.9 vCPU-hours."]}}